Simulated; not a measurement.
{"formula": "Rb3Mg2US6", "space_group": "C2/m", "property": "orbital make-up of the electronic states", "method": {"name": "r²SCAN+rVV10, with Löwdin's projections of the states", "program": "our DFT code", "known_error": "In our tests on 61 crystals, our DFT code and VASP agreed within 0.05 eV on a centre and 1 point on a share nine times in ten, but another choice of orbitals often changes a share by 10 to 60% of itself, and typically moves a centre by 0.1 eV, or by 0.3 for an early metal's d and 0.7 for a metal's p."}, "notes": ["Our DFT code projects the states on free atoms' orbitals, made orthogonal by Löwdin's method, and our own script averages over energy, so counts and shares are approximate.", "A shell's centre is the mean energy of the middle 80% of its filled states, over all its element's atoms, and its marks are the means around their 10% and 90% points. Its count includes its share of the bonds, so a formally empty shell has one too.", "Energies are from the valence-band top, and states are counted down to −12 eV, or −17 for Rb 4p, U 6d and S 3p. A shell may have gaps between its marks, so its centre is a mean and needn't be a level. Weight in a distant band can pull a mark far out, and the centre too.", "In reality the 5f states of U are much changed by spin–orbit coupling and by correlation, which are left out, so their figures are only a rough guide.", "The shares of the highest filled and the lowest empty state are means over any states that are degenerate with them. Those within 0.3 eV can differ, since a flatter band nearby can outweigh that state.", "The rest of the states lies in shells that aren't named, such as most elements' outer s, or in no orbital, as between the atoms. Most metals' empty p shells aren't projected on, so their neighbours' counts and shares take in part of that weight.", "The d shell of U is wide enough to take in part of the neighbours' states, so its weight in the filled states can be too high.", "These states are calculated without spin–orbit coupling, which would split Rb 4p.", "The remaining notes are on the crystal's structure and ground state.", "A partly filled 5f shell has several states in r²SCAN, and a calculation can end in one that is up to 0.1 eV per atom above the lowest, with another gap and another ranking of the magnetic orders.", "The ground state's moments on uranium are the spins alone, without the orbital moments that spin–orbit coupling brings. The real moments on uranium, and their order, may be quite different, or they may vanish.", "r²SCAN puts the filled 5f levels of uranium too high and the empty ones too low, so the real gap may be much wider than r²SCAN's.", "With spin–orbit coupling a gap in r²SCAN+rVV10 is usually too narrow, so it needn't be nearer the real one than the gap without.", "r²SCAN+rVV10 can choose the wrong magnetic order, or give one to a crystal that really has none."], "caution": "The crystal's structure or ground state is in some doubt; see the notes after the results.", "values": {"filled_shells": {"Rb 4p": {"electrons_per_atom": 6.0, "centre_eV": -10.79, "lower_mark_eV": -11.6, "upper_mark_eV": -10.4}, "U 6d": {"electrons_per_atom": 2.6, "centre_eV": null, "lower_mark_eV": null, "upper_mark_eV": -1.8}, "U 5f": {"electrons_per_atom": 2.8, "centre_eV": -0.82, "lower_mark_eV": -2.1, "upper_mark_eV": 0.0}, "S 3p": {"electrons_per_atom": 5.0, "centre_eV": -1.85, "lower_mark_eV": -3.3, "upper_mark_eV": -0.8}}, "shares_within_0.3_eV_of_the_valence_band_top_percent": {"U 5f": 99, "S 3p": 1}, "shares_within_0.3_eV_of_the_conduction_band_bottom_percent": {"U 5f": 71, "S 3p": 22, "the rest": 6}, "shares_of_the_highest_filled_state_percent": {"U 5f": 99, "S 3p": 1}, "shares_of_the_lowest_empty_state_percent": {"U 5f": 71, "S 3p": 13, "the rest": 16}, "other_spins_edge_below_the_valence_band_top_eV": 0.59, "other_spins_edge_above_the_conduction_band_bottom_eV": 0.37, "top_and_bottom_have_opposite_spins": false}, "structure": {"cell": {"a": 6.735, "b": 11.673, "c": 7.913, "beta": 106.41}, "sites": [["Rb", "2a", 0, 0, 0], ["Rb", "4g", 0, 0.3297, 0], ["Mg", "4h", 0, 0.1664, 0.5], ["U", "2d", 0, 0.5, 0.5], ["S", "4i", 0.2327, 0, 0.6882], ["S", "8j", 0.2276, 0.3349, 0.6864]], "relaxed_in": "r²SCAN+rVV10", "starting_structure": "a calculated one from the Alexandria database"}, "ground_state": {"method": "r²SCAN+rVV10", "program": "our DFT code", "energy_above_hull_meV_per_atom": 7, "magnetic_order": "ferromagnetic", "kind_of_order_is_decided_in_this_method": false}, "notes_on_the_results": {"notes": ["Part of U 6d lies far down, among the s bands, which pull its lower mark down to −12.0 eV, and can pull its centre too, which comes out at −4.56 eV, so neither is given as a value.", "The highest energy at which Rb 4p holds most of the states is −10.06 eV, and the next band begins 6.05 eV above that.", "The remaining notes are on the crystal's structure and ground state.", "The magnetic order is undecided, since the lowest states are too close to rank with confidence."]}, "run_times": {"this_property": ["Our DFT code, r²SCAN+rVV10 single point with density of states (12 atoms, 100 k-points, 800-point k-mesh for the density of states, spin-polarised): 1.9 min on 16 vCPUs (Intel Xeon)."]}}